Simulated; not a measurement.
{"formula": "Zr6In2N", "space_group": "Fm-3m", "property": "Bader charges", "method": {"name": "r²SCAN, with Bader's analysis of the density", "program": "our DFT code", "known_error": "In our tests on over 100 crystals, our DFT code's and VASP's mean charges of an element differed by 0.01 e in the median, and by about 0.3 e at most, in perchlorates, where our DFT code's match a calculation with all the electrons."}, "notes": ["A Bader charge is not an oxidation state: in a salt it's usually smaller, and in an alloy it also counts how the atoms share the space.", "Our own script averages the atoms' charges, and gives any maximum of the density on a bond between two like atoms of a non-metal or metalloid to those atoms.", "Electrons between the atoms, as in an electride, count as an atom's unless the density has a maximum there."], "caution": "The crystal's structure or ground state is in some doubt; see the notes after the results.", "values": {"mean_charges_e": {"Zr": 0.85, "In": -1.54, "N": -2.01}, "mean_basin_volumes_Å3": {"Zr": 18.5, "In": 29.5, "N": 12.5}}, "structure": {"cell": {"a": 9.006}, "sites": [["Zr", "24e", 0.2526, 0, 0], ["In", "8c", 0.25, 0.25, 0.25], ["N", "4a", 0, 0, 0]], "relaxed_in": "r²SCAN", "starting_structure": "a calculated one from the Alexandria database"}, "ground_state": {"method": "r²SCAN", "program": "our DFT code", "energy_above_hull_meV_per_atom": 79, "magnetic_order": "ferromagnetic", "kind_of_order_is_decided_in_this_method": false}, "notes_on_the_results": {"notes": ["The remaining notes are on the crystal's structure and ground state.", "The magnetic order is undecided, since the lowest states are too close to rank with confidence. DFT often gives a metal weak moments that the real one lacks, so this one's may not be real."]}, "run_times": {"this_property": ["Our DFT code, r²SCAN single point with Bader charges (9 atoms, 8×8×8 k-mesh, spin-polarised): 35 s on 4 vCPUs (AMD EPYC)."]}}